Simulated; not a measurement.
{"formula": "Fe3Rh2Pd3", "space_group": "Pmmm", "property": "magnetic ground state among collinear orders", "method": {"name": "r²SCAN", "program": "dft", "known_error": "On metals of V to Ni other than oxides and halides in our tests, it told rightly whether a magnet has a net moment or is an antiferromagnet in 82 of 96, made strong magnets' net moments 14% too large on average, and gave moments to 13 of 22 that have no magnetic order. Its competing phases and elements may have used any of our builds. Put on one zero, their energies agreed within 0.13 meV per atom in nine of ten, but about one magnetic run in fifty ended in another state."}, "notes": ["The moments are spins alone, and a site's is that within a sphere whose radius is about 0.4 of its atom's shortest bond.", "A label such as Fe1 counts that element's sites, in the structure's order.", "Moments that are too large can reverse the polarisation's sign, as they do in iron.", "r²SCAN puts the magnetic metals Cr, Fe and Co too low in energy beside many of their compounds, so one that has been made can seem unstable, most of all where that element is among its competing phases.", "In our tests r²SCAN made most magnetic metals' net moments too large, a few by over half. A weak moment can be several times too large, and even a large one may not be real."], "caution": "Some of these results are doubtful; see the notes after them.", "structure": {"cell": {"a": 3.975, "b": 4, "c": 7.022}, "sites": [["Fe", "1a", 0, 0, 0], ["Fe", "1c", 0, 0, 0.5], ["Fe", "1f", 0.5, 0.5, 0], ["Rh", "2s", 0.5, 0, 0.2294], ["Pd", "1h", 0.5, 0.5, 0.5], ["Pd", "2r", 0, 0.5, 0.2395]], "relaxed_in": "r²SCAN", "starting_structure": "a calculated one from the Alexandria database"}, "values": {"magnetic_order": "ferromagnetic", "kind_of_order_is_decided_in_this_method": true, "net_moment_μB_per_formula_unit": 13.02, "magnetisation_T": 1.36, "site_moments_μB": {"Fe1": 3.39, "Fe2": 3.52, "Fe3": 3.35, "Rh": 0.99, "Pd1": 0.34, "Pd2": 0.41}, "spin_polarisation_at_fermi_level_percent": -43, "list_of_orders": [{"order": "parallel spins", "energy_meV_per_magnetic_atom": 0}, {"order": "spins opposed in none of the Fe1–Fe3 pairs at 2.83 Å and half of the Fe1–Fe2 pairs at 3.50 Å", "energy_meV_per_magnetic_atom": 50}, {"order": "spins opposed in all of the Fe1–Fe3 pairs at 2.83 Å and all of the Fe1–Fe2 pairs at 3.50 Å", "energy_meV_per_magnetic_atom": 53}]}, "ground_state": {"method": "r²SCAN", "program": "dft", "energy_above_hull_meV_per_atom": 79}, "notes_on_the_results": {"notes": ["By their coarse meshes of k-points, the list's energies can be several meV off.", "The polarisation is averaged over about 0.1 eV, and is negative since it favours the minority spin.", "This is the lowest state found from 17 collinear starts. The list's distances and energies, per Fe, are from rougher runs with fewer k-points, on the structure relaxed from parallel spins. With the two compared states relaxed and with the full k-points, the best other state (spins opposed in all of the Fe1–Fe3 pairs at 2.83 Å and all of Fe1–Fe2 at 3.50 Å) lies 41 meV per Fe higher. The list leaves out further states, from +71 up.", "The ground state leaves out spin–orbit coupling, which is strong on Rh, and can change or remove the moments, and with them the order and any gap."]}}